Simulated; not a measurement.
{"conductor": "Mo (bcc)", "grain_boundary": "asymmetric 35.4° boundary (1 -4 1)/(-11 -4 5) (Σ27)", "guest": "C", "series": ["C at the asymmetric 35.4° boundary (1 -4 1)/(-11 -4 5) (Σ27) of Mo (bcc)", "6.33 guests per nm² at the asymmetric 35.4° boundary (1 -4 1)/(-11 -4 5) (Σ27) of Mo (bcc)"], "method_of_the_energies": "Plane-wave PAW DFT in our DFT code, at 0 K, without vibrations or spin–orbit coupling. The periodic cell has 264 atoms, and two boundaries about 16 Å apart, which an inversion makes alike. r²SCAN relaxed its atoms (to 0.015 eV/Å, on a coarser mesh, and without the program's test for saddles) and its third vector. The energies are single points on a mesh of 16 k-points in the whole zone, in a single layer along the normal, with a Gaussian smearing of 0.15 eV extrapolated to none, and with the search for lower electronic states on. Those in PBEsol and RPBE are on r²SCAN's structures, scaled evenly to each method's own bulk volume. The plane waves fade out smoothly around 540 eV in r²SCAN, 510 eV in PBEsol and 510 eV in RPBE. The segregation energy is the mean cost of moving a guest to the boundary from the perfect crystal, so a negative one favours the boundary. In the perfect crystal the guest has the lowest of 2 forms that r²SCAN relaxed, in holes that a learned potential proposed or in an atom's place. That cell is fixed, and has 144 sites and 64 k-points. Any of the host's atoms that are gained or lost count at the bulk's energy. The clean boundary has the same cutoffs and k-points.", "method_of_the_resistance": "Landauer transmission at zero bias between two semi-infinite perfect crystals, from plane-wave PAW DFT in our DFT code, in r²SCAN, PBEsol and LAK (the meta-GGA of Lebeda, Aschebrock and Kümmel), all on one structure. The junction's potential comes from a slab of 374 atoms, with about 15 Å or more of each crystal, k-points that span 38 Å or more, a Gaussian smearing of 0.1 eV and no search for lower electronic states. Each crystal's potential comes from a bulk run of its own. The plane waves fade out smoothly around 540 eV in r²SCAN, 510 eV in PBEsol and 570 eV in LAK. The conductance per area, G, is averaged over the electrons' energies at 300 K, with the atoms at rest, and is summed over 42 inequivalent k-points in r²SCAN, on a fixed mesh of 10×8. With G₁ and G₂ the perfect crystals' ballistic conductances, the specific resistance is 1/G − (1/G₁ + 1/G₂)/2, a formula that takes the arriving electrons' directions to be randomised. 1 fΩ m² is 10⁻¹⁵ Ω m². The junction is one boundary of the periodic cell, cut midway to the next on each side, and not relaxed again. The program's second, refined self-consistent run was left out.", "structure_found_by": "The clean boundary is the lowest that r²SCAN relaxed after a search on learned potentials. Each of its repeats was given 8 guests. 2 independent searches, and one more from their best, made 5,605 trials on the learned NEP89 and PET-MAD-XS, many with annealing, that varied the guests' places and the host's atoms. The learned PET-MAD ranked the best, and another learned potential annealed the lowest again. r²SCAN relaxed 11 candidates, and this is the lowest that ended soundly, as the relaxation's mesh ranked them. No larger repeat was tried, and the search kept the boundary to a layer about 10 Å thick. The host could rebuild, so the added resistance includes any change of the host's own form, and the segregation energy any gain that the clean boundary's search had missed.", "tests": "For three lone O and C atoms at such boundaries in Ru and Cu, finer meshes at the boundary changed the segregation energy by at most 0.025 eV (2.5%). A finer sum over k-points, with 15 Å of each crystal in place of 11, changed the added resistance by at most 3% of itself. Thicker grains weren't tested with a guest. Without one, grains about 1.7 times as thick changed the resistance by 7% in MoSi2, by 4% in Cu and by under 2% in seven other conductors. On 15 ordered grain boundaries in 11 conductors, 25 Å of each crystal in the slab changed the resistance by at most 0.5%. As a second code, SIESTA with TBtrans repeated 21 of our smaller general boundaries and faults in PBEsol, on the same structures and by the same formula. Of those, 9 had guests, and all were drawn at random. Our DFT code's whole resistance differed from SIESTA's by a median 0.9%, and by at most 19%.", "lab_check": "We found no usable measurement of what a known amount of an impurity adds to a boundary's resistance. On elemental metals' clean boundaries this method missed its lab check, as in earlier studies, since real polycrystals resisted up to several times as much. These energies haven't been compared with measurements.", "geometry": {"chosen": "At random, from the boundaries with unlike planes on the two sides that fit a small periodic cell, are turned by over 15° and lie over 10° from a symmetric one, leaving out those near Σ3 to Σ11. It stands for a general boundary, but isn't a draw from a real film's.", "lower grain": {"plane": "(1 -4 1)", "along_x": "[-1 -1 -3]"}, "upper grain": {"plane": "(-11 -4 5)", "along_x": "[-1 -1 -3]"}, "disorientation_deg": 35.4, "that_smallest_equivalent_rotation's_axis_from_the_boundary's_normal_deg": 18, "sigma": 27, "largest_strain_of_either_grain_in_the_plane_percent": 0.0, "r²SCAN_lattice_constants_A": [3.151, 3.151, 3.151]}, "doubts": ["Some of these results are doubtful; see the notes after them."], "guests_per_nm2": 6.33, "segregation_energy_eV": {"r²SCAN": -2.18, "PBEsol": -2.19, "RPBE": -1.98}, "resistance": {"r²SCAN": {"specific_resistance_fOhm_m2": 1.21, "conductance_per_fOhm_m2": 0.4932, "perfect_crystal's_ballistic_conductance_per_fOhm_m2": {"lower grain": 1.23, "upper grain": 1.21}, "percent_of_channels_reflected": {"lower grain": 59.9, "upper grain": 59.2}, "percent_that_must_reflect_for_want_of_a_channel_at_the_same_wavevector_of_this_cell": {"lower grain": 3.0, "upper grain": 2.0}, "change_in_the_resistance_on_every_other_k_point_percent": -1.1}, "PBEsol": {"specific_resistance_fOhm_m2": 1.15, "conductance_per_fOhm_m2": 0.5145, "perfect_crystal's_ballistic_conductance_per_fOhm_m2": {"lower grain": 1.27, "upper grain": 1.25}, "percent_of_channels_reflected": {"lower grain": 59.4, "upper grain": 58.9}, "percent_that_must_reflect_for_want_of_a_channel_at_the_same_wavevector_of_this_cell": {"lower grain": 3.0, "upper grain": 2.0}, "change_in_the_resistance_on_every_other_k_point_percent": -0.1}, "LAK": {"specific_resistance_fOhm_m2": 1.28, "conductance_per_fOhm_m2": 0.4689, "perfect_crystal's_ballistic_conductance_per_fOhm_m2": {"lower grain": 1.19, "upper grain": 1.16}, "percent_of_channels_reflected": {"lower grain": 60.5, "upper grain": 59.7}, "percent_that_must_reflect_for_want_of_a_channel_at_the_same_wavevector_of_this_cell": {"lower grain": 4.0, "upper grain": 2.0}, "change_in_the_resistance_on_every_other_k_point_percent": -1.3}}, "its_range_across_methods_as_percent_of_their_mean": 10.9, "resistivity_that_one_such_boundary_across_a_line_every_10_nm_would_add_uOhm_cm": {"r²SCAN": 12.1, "PBEsol": 11.5, "LAK": 12.8}, "the_clean_boundary": {"r²SCAN_energy_J_m2": 2.17, "specific_resistance_fOhm_m2": {"r²SCAN": 0.944, "PBEsol": 0.908, "LAK": 0.996}}, "added_resistance": {"fOhm_m2": {"r²SCAN": 0.263, "PBEsol": 0.241, "LAK": 0.286}, "as_percent_of_the_clean": {"r²SCAN": 27.9, "PBEsol": 26.6, "LAK": 28.7}, "agreement": "Every method has the resistance rise.", "fOhm_m2_on_every_other_k_point": {"r²SCAN": 0.251, "PBEsol": 0.238, "LAK": 0.274}}, "the_boundary": {"about": "In r²SCAN, against the perfect crystal with as many atoms. An atom is disturbed if its dozen or so nearest neighbours lie, as a root mean square, over 0.27 Å from their places on either side. Those counts, the distances and the holes are of the host's atoms alone. A guest's neighbours reach to 1.25 times its shortest bond to another element, allowing for the atoms' sizes.", "guests": [{"height_over_the_boundary's_plane_A": 0.6, "neighbours_A": [["Mo", 2.11], ["Mo", 2.18], ["Mo", 2.19], ["Mo", 2.25], ["Mo", 2.3], ["Mo", 2.37], ["Mo", 2.55], ["Mo", 2.58]], "Voronoi_volume_A3": 10.2, "Bader_charge_e": -1.5}, {"height_over_the_boundary's_plane_A": -1.7, "neighbours_A": [["Mo", 2.12], ["Mo", 2.18], ["Mo", 2.23], ["Mo", 2.3], ["Mo", 2.3], ["Mo", 2.35], ["Mo", 2.36]], "Voronoi_volume_A3": 10.5, "Bader_charge_e": -1.46}, {"height_over_the_boundary's_plane_A": 0.3, "neighbours_A": [["Mo", 2.06], ["Mo", 2.1], ["Mo", 2.12], ["Mo", 2.16], ["Mo", 2.18], ["Mo", 2.21]], "Voronoi_volume_A3": 9.9, "Bader_charge_e": -1.55}, {"height_over_the_boundary's_plane_A": -1.0, "neighbours_A": [["Mo", 2.17], ["Mo", 2.2], ["Mo", 2.25], ["Mo", 2.25], ["Mo", 2.25], ["Mo", 2.29], ["Mo", 2.7]], "Voronoi_volume_A3": 11.0, "Bader_charge_e": -1.4}, {"height_over_the_boundary's_plane_A": 0.3, "neighbours_A": [["Mo", 2.06], ["Mo", 2.1], ["Mo", 2.12], ["Mo", 2.16], ["Mo", 2.18], ["Mo", 2.21]], "Voronoi_volume_A3": 9.9, "Bader_charge_e": -1.55}, {"height_over_the_boundary's_plane_A": -1.0, "neighbours_A": [["Mo", 2.17], ["Mo", 2.2], ["Mo", 2.25], ["Mo", 2.25], ["Mo", 2.26], ["Mo", 2.29], ["Mo", 2.7]], "Voronoi_volume_A3": 11.0, "Bader_charge_e": -1.4}, {"height_over_the_boundary's_plane_A": -1.7, "neighbours_A": [["Mo", 2.12], ["Mo", 2.18], ["Mo", 2.23], ["Mo", 2.3], ["Mo", 2.3], ["Mo", 2.35], ["Mo", 2.36]], "Voronoi_volume_A3": 10.5, "Bader_charge_e": -1.46}, {"height_over_the_boundary's_plane_A": 0.6, "neighbours_A": [["Mo", 2.11], ["Mo", 2.18], ["Mo", 2.19], ["Mo", 2.25], ["Mo", 2.3], ["Mo", 2.37], ["Mo", 2.55], ["Mo", 2.58]], "Voronoi_volume_A3": 10.2, "Bader_charge_e": -1.5}], "the_guest_in_the_bulk": {"sort": "an added atom", "neighbours_A": [["Mo", 1.95], ["Mo", 1.95], ["Mo", 2.18], ["Mo", 2.18], ["Mo", 2.18], ["Mo", 2.18]], "Voronoi_volume_A3": 9.2, "Bader_charge_e": -1.56}, "with_the_guests": {"repeat's_area_A2": 126.3, "excess_volume_A3_per_A2": 0.48, "disturbed_atoms_per_nm2": 33.2, "thickness_of_their_layer_A": 6.5, "change_in_pairs_within_3.8_A_per_nm2": {"Mo–Mo": -12.7}, "shortest_distances_A": {"Mo–Mo": {"here": 2.49, "in_the_bulk": 2.73}}, "roomiest_hole's_distance_to_its_atoms_A": {"here": 2.22, "in_the_bulk": 1.76}}, "clean": {"repeat's_area_A2": 126.3, "excess_volume_A3_per_A2": 0.23, "disturbed_atoms_per_nm2": 28.5, "thickness_of_their_layer_A": 4.8, "change_in_pairs_within_3.8_A_per_nm2": {"Mo–Mo": -9.5}, "shortest_distances_A": {"Mo–Mo": {"here": 2.41, "in_the_bulk": 2.73}}, "roomiest_hole's_distance_to_its_atoms_A": {"here": 2.3, "in_the_bulk": 1.76}}}, "structure": {"repeat_in_the_plane_A": [[10.4499, 0.0, 0.0], [0.475, 12.0915, 0.0]], "lower_crystal": {"fills_the_heights_below_A": 0.0, "vectors_A": [[-1.9, -4.0305, 0.0], [5.225, 0.0, 0.0], [-2.85, -1.1196, 0.7426]], "atoms_A": [["Mo", -2.612, -8.621, 0.371]]}, "atoms_between_A": [["Mo", 8.31, 3.47, 0.337], ["Mo", 3.085, 3.47, 0.337], ["Mo", 6.887, 11.534, 0.375], ["Mo", 1.662, 11.534, 0.375], ["Mo", 10.203, 7.507, 0.378], ["Mo", 4.978, 7.507, 0.378], ["Mo", 0.246, 2.345, 1.095], ["Mo", 5.471, 2.345, 1.094], ["Mo", 7.373, 6.386, 1.116], ["Mo", 2.148, 6.386, 1.116], ["Mo", 4.039, 10.408, 1.15], ["Mo", 9.264, 10.408, 1.15], ["Mo", 9.73, 5.271, 1.819], ["Mo", 4.505, 5.271, 1.82], ["Mo", 2.616, 1.222, 1.846], ["Mo", 7.841, 1.222, 1.846], ["Mo", 6.42, 9.303, 1.889], ["Mo", 1.195, 9.303, 1.889], ["Mo", 1.687, 4.132, 2.561], ["Mo", 6.912, 4.132, 2.561], ["Mo", 10.22, 0.104, 2.626], ["Mo", 4.995, 0.104, 2.626], ["Mo", 8.781, 8.183, 2.654], ["Mo", 3.556, 8.183, 2.654], ["Mo", 5.899, 7.082, 3.272], ["Mo", 0.674, 7.082, 3.272], ["Mo", 9.269, 3.027, 3.288], ["Mo", 4.044, 3.027, 3.288], ["Mo", 7.834, 11.082, 3.38], ["Mo", 2.609, 11.082, 3.381], ["Mo", 1.23, 1.906, 4.058], ["Mo", 6.455, 1.906, 4.058], ["Mo", 2.994, 5.99, 4.144], ["Mo", 8.219, 5.99, 4.143], ["Mo", 10.194, 9.943, 4.15], ["Mo", 4.969, 9.943, 4.15], ["Mo", 0.219, 4.872, 4.656], ["Mo", 5.444, 4.872, 4.656], ["Mo", 8.815, 0.791, 4.816], ["Mo", 3.591, 0.791, 4.816], ["Mo", 7.276, 8.762, 4.91], ["Mo", 2.051, 8.762, 4.911], ["C", 6.583, 6.766, 5.45], ["C", 1.358, 6.766, 5.45], ["Mo", 2.698, 3.77, 5.581], ["Mo", 7.923, 3.77, 5.581], ["Mo", 1.228, 11.727, 5.61], ["Mo", 6.453, 11.727, 5.61], ["Mo", 4.659, 7.613, 5.752], ["Mo", 9.884, 7.612, 5.752], ["C", 9.116, 5.591, 6.17], ["C", 3.89, 5.591, 6.17], ["Mo", 5.152, 2.608, 6.194], ["Mo", 10.377, 2.607, 6.195], ["Mo", 3.48, 10.431, 6.325], ["Mo", 8.705, 10.431, 6.325], ["Mo", 0.706, 5.277, 7.07], ["Mo", 5.931, 5.277, 7.07], ["Mo", 7.576, 1.579, 7.072], ["Mo", 2.353, 1.58, 7.073], ["C", 9.365, 8.654, 7.456], ["C", 4.14, 8.654, 7.456], ["Mo", 2.382, 7.407, 7.475], ["Mo", 7.607, 7.407, 7.475], ["Mo", 6.063, 9.553, 7.525], ["Mo", 0.838, 9.553, 7.525], ["Mo", 4.453, 0.066, 7.662], ["Mo", 9.677, 0.066, 7.663], ["C", 6.981, 3.575, 7.743], ["C", 1.755, 3.576, 7.743], ["Mo", 8.775, 4.742, 8.133], ["Mo", 3.55, 4.742, 8.133], ["Mo", 5.216, 2.551, 8.701], ["Mo", 10.441, 2.551, 8.701], ["Mo", 7.217, 12.058, 8.826], ["Mo", 1.992, 12.058, 8.825], ["Mo", 3.402, 9.815, 9.044], ["Mo", 8.627, 9.815, 9.044], ["Mo", 4.867, 7.429, 9.1], ["Mo", 10.092, 7.429, 9.1], ["Mo", 6.258, 5.192, 9.579], ["Mo", 1.033, 5.192, 9.579], ["Mo", 7.646, 2.851, 9.82], ["Mo", 2.421, 2.851, 9.82], ["Mo", 9.041, 0.591, 10.104], ["Mo", 3.816, 0.591, 10.104], ["Mo", 0.536, 10.355, 10.228], ["Mo", 5.76, 10.354, 10.228], ["Mo", 1.941, 8.039, 10.372], ["Mo", 7.166, 8.039, 10.372], ["Mo", 8.608, 5.757, 10.706], ["Mo", 3.383, 5.757, 10.706], ["Mo", 9.983, 3.447, 11.073], ["Mo", 4.758, 3.447, 11.073], ["Mo", 6.196, 1.094, 11.299], ["Mo", 0.971, 1.094, 11.299], ["Mo", 8.111, 10.864, 11.531], ["Mo", 2.886, 10.864, 11.531], ["Mo", 4.323, 8.56, 11.682], ["Mo", 9.548, 8.56, 11.682], ["Mo", 0.517, 6.285, 11.968], ["Mo", 5.742, 6.285, 11.968], ["Mo", 1.924, 3.949, 12.257], ["Mo", 7.148, 3.949, 12.257], ["Mo", 3.344, 1.631, 12.527], ["Mo", 8.569, 1.631, 12.527], ["Mo", 5.256, 11.39, 12.742], ["Mo", 10.481, 11.39, 12.742], ["Mo", 1.466, 9.084, 12.947], ["Mo", 6.691, 9.084, 12.947], ["Mo", 8.108, 6.791, 13.183], ["Mo", 2.883, 6.791, 13.183], ["Mo", 9.527, 4.49, 13.471], ["Mo", 4.302, 4.49, 13.471], ["Mo", 0.5, 2.157, 13.74], ["Mo", 5.725, 2.157, 13.74], ["Mo", 2.411, 11.92, 13.98], ["Mo", 7.636, 11.92, 13.98], ["Mo", 9.069, 9.597, 14.207], ["Mo", 3.844, 9.597, 14.207], ["Mo", 5.262, 7.305, 14.452], ["Mo", 10.487, 7.305, 14.452], ["Mo", 1.453, 5.001, 14.716], ["Mo", 6.678, 5.001, 14.716], ["Mo", 8.1, 2.687, 14.969], ["Mo", 2.876, 2.687, 14.969], ["Mo", 9.533, 0.355, 15.211], ["Mo", 4.308, 0.355, 15.211], ["Mo", 6.218, 10.129, 15.449], ["Mo", 0.993, 10.129, 15.449], ["Mo", 7.636, 7.816, 15.697], ["Mo", 2.411, 7.816, 15.697]], "upper_crystal": {"fills_the_heights_above_A": 15.826, "vectors_A": [[-5.225, 0.0, 0.0], [-0.475, -12.0915, 0.0], [1.425, -2.3138, 0.2475]], "atoms_A": [["Mo", -3.292, -4.265, 15.702]]}}, "notes_on_the_results": {"doubts": ["The host has changed its form, which the added resistance includes. With the guests taken out again, r²SCAN relaxes it to 0.07 eV a repeat above the clean form, where it has 0.925 fΩ m² against the clean form's 0.944."]}, "run_times": ["search for the boundary's low forms, on the learned potentials NEP89, PET-MAD-XS and PET-MAD, 3 runs: 4,037 to 4,086 s each on 32 vCPUs (AMD EPYC, Intel Xeon).", "anneals by molecular dynamics, and relaxations with a learned potential, and not DFT (264 atoms): 341 s on one shared H100.", "r²SCAN relaxation of a form of the boundary, in our DFT code, 11 runs (264 atoms): 252 to 599 s each on 32 vCPUs (AMD EPYC, AMD EPYC 9755, Intel Xeon).", "r²SCAN single points of the grains' perfect crystals, in our DFT code, 2 runs (1 atoms): 8 to 16 s each on one H200.", "r²SCAN relaxation of the clean boundary, in our DFT code (248 atoms): 13 s on one H200.", "relaxations of the guest in the perfect crystal's holes, on the learned potential PET-MAD (145 atoms): 44 s on 32 vCPUs (AMD EPYC).", "r²SCAN relaxation of the guest in the perfect crystal, in our DFT code, 2 runs (144 to 145 atoms): 14 to 24 s each on one H200.", "r²SCAN single point of the perfect supercell, in our DFT code, 2 runs (144 atoms): 8 to 79 s each on one H200.", "r²SCAN single point of the guest in the perfect crystal, in our DFT code (145 atoms): 89 s on one H200.", "PBEsol relaxation of the bulk, in our DFT code (1 atoms): 7 s on 16 vCPUs (AMD EPYC).", "PBEsol single point of the guest in the perfect crystal, in our DFT code (145 atoms): 55 s on one H200.", "PBEsol single point of the perfect supercell, in our DFT code (144 atoms): 38 s on one H200.", "RPBE relaxation of the bulk, in our DFT code (1 atoms): 9 s on 16 vCPUs (AMD EPYC).", "RPBE single point of the guest in the perfect crystal, in our DFT code (145 atoms): 60 s on one H100.", "RPBE single point of the perfect supercell, in our DFT code (144 atoms): 38 s on one H200.", "r²SCAN single point of the bicrystal with its guests, in our DFT code (264 atoms): 215 s on one H100.", "PBEsol single point of the bicrystal with its guests, in our DFT code (264 atoms): 108 s on one H100.", "PBEsol single points of the grains' perfect crystals, in our DFT code (1 atoms): 12 s on one H200.", "RPBE single point of the bicrystal with its guests, in our DFT code (264 atoms): 119 s on one H100.", "RPBE single points of the grains' perfect crystals, in our DFT code (1 atoms): 26 s on one H200.", "r²SCAN single point of the bicrystal, in our DFT code (248 atoms): 186 s on one H200.", "PBEsol single point of the bicrystal, in our DFT code (248 atoms): 91 s on one H200.", "RPBE single point of the bicrystal, in our DFT code (248 atoms): 102 s on one H200.", "r²SCAN transmission in our DFT code, 2 runs (366 to 374 atoms): 622 to 627 s each on one H100.", "PBEsol transmission in our DFT code (374 atoms): 375 s on one H100.", "LAK transmission in our DFT code (374 atoms): 736 s on one H100.", "r²SCAN transmission in our DFT code (366 atoms): 341 s on one H200.", "PBEsol transmission in our DFT code (366 atoms): 330 s on one H200.", "LAK transmission in our DFT code (366 atoms): 398 s on one H200.", "r²SCAN relaxation of the boundary with its guests taken out again, in our DFT code (248 atoms): 34 s on one H100."]}